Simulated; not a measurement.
{"material": "amorphous B₀.₉Zn₀.₁O₁.₄₅ on Si", "family": "amorphous insulators on silicon, germanium and other cubic channels", "design": {"channel": "Si", "host": "B", "guest": "Zn", "share": 0.1, "nitrogen": 0}, "what": "one periodic stack of amorphous B₀.₉Zn₀.₁O₁.₄₅ and Si(001), with two interfaces", "formula": "Zn6B54O103Si88", "method": "A stack is periodic, with two abrupt interfaces on Si(001), and has no native oxide, interlayer, hydrogen or fixed charge. The insulator has just enough extra anions to take the electrons of the faces' cut bonds. The insulator was melted and quenched between the faces by the learned potential PET-MAD, with every mass set to 25 u, under restraints that keep the channel whole, its back bonds free of anions, the anions apart and the film unpolarised. Then r²SCAN relaxed it for up to about eight steps at one k-point, with the channel's inner planes held, and lined up the two sides by the potentials at their atoms. The insulator's edges are medians over 6 cells of the glass alone, which PET-MAD quenched and r²SCAN relaxed. They are from PBE0 with 1/ε∞ of exact exchange, in one snapshot of PET-MAD's zero-point and 300 K vibrations. The channel's edges are HSE06's at r²SCAN's lattice, with the valence edge raised as spin–orbit coupling raises r²SCAN's. The code is our DFT code, but for the channel's lattice and spin–orbit shift and the glass's ε∞, which are VASP's.", "check_against_measurements": {"summary": "This method failed its check, against internal photoemission from one group on 12 channels and photoemission from seven groups on silicon. Between channels, a change in the insulator's conduction edge over the channel's valence edge was 0.68 eV off (root mean square), where 0.5 was allowed and predicting no change gives 0.70. A change of insulator was 0.69 eV off for electrons, against 0.64, and 0.87 for holes, against 0.92. Without silica, both were about twice as far off as predicting no change. Against internal photoemission, the conduction edges of insulators other than silica lay 0.5 eV too low on silicon, on average, and 0.5 eV too high on germanium. Barriers for holes were 0.7 eV too high on average, and Al₂O₃'s and HfO₂'s on silicon 0.9 to 2.3 eV too high. Nine of the alloy channels weren't compared, SiGe among them. The channel's gap, which the barrier for electrons subtracts, is unchecked, as are the density, the permittivity and the bonds.", "properties": {}}, "caveats": ["The potential feels no long-range field, and it sets where the ions near the interface end up, and so the interface's dipole. Melting eight pairs again in r²SCAN moved their mean barriers by up to 0.7 eV, and the standard errors leave that out.", "A stack has a gap if r²SCAN gives it over 0.3 eV at its one k-point. The others are averaged in, and the mean is unsound if they are the majority.", "By our own rule, a cell is partly crystallised if its cations' strongest Bragg peak is over half a perfect crystal's. Glassy ones have 0.15 to 0.4 of it, and some lie between.", "The hybrid's gaps of these glasses can miss those of real films by about 2 eV either way. Silica's is 9.9 eV against a measured 8.9 (Afanas'ev and Stesmans, 2000)."], "this_stack": {"electron_barrier_ev": 3.436, "hole_barrier_ev": 4.759, "r2scan_gap_at_one_k_point_ev": 1.234}, "mean_of_all_stacks": {"electron_barrier_ev": 3.129, "hole_barrier_ev": 5.066, "percent_with_a_gap": 90.0}, "partly_crystallised": false, "strongest_bragg_peak_of_the_cations": 0.142, "mean_atom_of_the_channel_faces": {"bonds_to_insulator_anions": 2.0, "bonds_to_insulator_cations": 0.0, "bonds_along_the_face": 0.0, "share_with_under_four_bonds": 0.0}, "largest_force_left_ev_angstrom": 0.501, "quench_ps": 14.1, "structure_from_learned_potential": {"lattice_angstrom": [[10.88, 0.0, 0.0], [0.0, 10.88, 0.0], [0.0, 0.0, 33.873]], "sites_fractional": [["Si", 0.05, 0.0395, 0.4028], ["Si", 0.2479, 0.25, 0.3939], ["Si", 0.9754, 0.4875, 0.4], ["Si", 0.2861, 0.7638, 0.4032], ["Si", 0.4782, 0.983, 0.3974], ["Si", 0.7844, 0.2666, 0.4035], ["Si", 0.4551, 0.4547, 0.4004], ["Si", 0.7382, 0.7552, 0.4041], ["Si", 0.1182, 0.3809, 0.3597], ["Si", 0.3744, 0.1227, 0.3573], ["Si", 0.1344, 0.8747, 0.3649], ["Si", 0.3739, 0.6156, 0.3611], ["Si", 0.624, 0.3653, 0.3652], ["Si", 0.8886, 0.1267, 0.3625], ["Si", 0.6208, 0.8732, 0.3602], ["Si", 0.869, 0.6335, 0.3628], ["Si", 0.0006, 0.2511, 0.3197], ["Si", 0.248, 0.9958, 0.3201], ["Si", 0.0019, 0.7538, 0.3233], ["Si", 0.2464, 0.5013, 0.3202], ["Si", 0.504, 0.2497, 0.3208], ["Si", 0.754, 0.0012, 0.3229], ["Si", 0.4986, 0.7446, 0.321], ["Si", 0.7444, 0.5002, 0.3234], ["Si", 0.125, 0.125, 0.281], ["Si", 0.375, 0.375, 0.281], ["Si", 0.125, 0.625, 0.281], ["Si", 0.375, 0.875, 0.281], ["Si", 0.625, 0.125, 0.281], ["Si", 0.875, 0.375, 0.281], ["Si", 0.625, 0.625, 0.281], ["Si", 0.875, 0.875, 0.281], ["Si", 0.0, 0.0, 0.2409], ["Si", 0.25, 0.25, 0.2409], ["Si", 0.0, 0.5, 0.2409], ["Si", 0.25, 0.75, 0.2409], ["Si", 0.5, 0.0, 0.2409], ["Si", 0.75, 0.25, 0.2409], ["Si", 0.5, 0.5, 0.2409], ["Si", 0.75, 0.75, 0.2409], ["Si", 0.125, 0.375, 0.2007], ["Si", 0.375, 0.125, 0.2007], ["Si", 0.125, 0.875, 0.2007], ["Si", 0.375, 0.625, 0.2007], ["Si", 0.625, 0.375, 0.2007], ["Si", 0.875, 0.125, 0.2007], ["Si", 0.625, 0.875, 0.2007], ["Si", 0.875, 0.625, 0.2007], ["Si", 0.0, 0.25, 0.1606], ["Si", 0.25, 0.0, 0.1606], ["Si", 0.0, 0.75, 0.1606], ["Si", 0.25, 0.5, 0.1606], ["Si", 0.5, 0.25, 0.1606], ["Si", 0.75, 0.0, 0.1606], ["Si", 0.5, 0.75, 0.1606], ["Si", 0.75, 0.5, 0.1606], ["Si", 0.125, 0.125, 0.1204], ["Si", 0.375, 0.375, 0.1204], ["Si", 0.125, 0.625, 0.1204], ["Si", 0.375, 0.875, 0.1204], ["Si", 0.625, 0.125, 0.1204], ["Si", 0.875, 0.375, 0.1204], ["Si", 0.625, 0.625, 0.1204], ["Si", 0.875, 0.875, 0.1204], ["Si", 0.0005, 0.0042, 0.0806], ["Si", 0.2461, 0.25, 0.0804], ["Si", 0.9968, 0.5069, 0.0777], ["Si", 0.2529, 0.7431, 0.082], ["Si", 0.5, 0.0034, 0.0802], ["Si", 0.7516, 0.2473, 0.0796], ["Si", 0.5047, 0.498, 0.0797], ["Si", 0.7508, 0.75, 0.0778], ["Si", 0.1286, 0.381, 0.0401], ["Si", 0.3663, 0.1205, 0.0403], ["Si", 0.1264, 0.8696, 0.0451], ["Si", 0.3828, 0.6282, 0.0409], ["Si", 0.6268, 0.3688, 0.0385], ["Si", 0.883, 0.132, 0.0383], ["Si", 0.6289, 0.8853, 0.0397], ["Si", 0.8745, 0.6311, 0.0322], ["Si", 0.9899, 0.2796, 0.9986], ["Si", 0.2713, 0.9598, 0.0038], ["Si", 0.9888, 0.792, 0.9976], ["Si", 0.2759, 0.4853, 0.0019], ["Si", 0.4685, 0.2647, 0.0023], ["Si", 0.7741, 0.9909, 0.9993], ["Si", 0.4929, 0.7702, 0.0018], ["Si", 0.7686, 0.472, 0.9961], ["B", 0.3008, 0.3649, 0.6801], ["B", 0.0798, 0.7513, 0.7565], ["B", 0.1741, 0.1696, 0.7726], ["B", 0.2739, 0.5445, 0.6342], ["B", 0.6614, 0.3618, 0.9343], ["O", 0.4104, 0.8477, 0.628], ["O", 0.3914, 0.2951, 0.6956], ["O", 0.0175, 0.1989, 0.8317], ["O", 0.9027, 0.5701, 0.8462], ["B", 0.5925, 0.4331, 0.6433], ["O", 0.9803, 0.5367, 0.5848], ["O", 0.6013, 0.8784, 0.7933], ["O", 0.0239, 0.0434, 0.6428], ["B", 0.6174, 0.5623, 0.4522], ["B", 0.3973, 0.6986, 0.8787], ["O", 0.3664, 0.6353, 0.9181], ["O", 0.3399, 0.4249, 0.5024], ["O", 0.8051, 0.0571, 0.7288], ["B", 0.0173, 0.5309, 0.8372], ["B", 0.8603, 0.2244, 0.6045], ["O", 0.6163, 0.6684, 0.8075], ["O", 0.118, 0.6579, 0.4936], ["B", 0.8659, 0.5862, 0.5802], ["O", 0.0302, 0.984, 0.825], ["O", 0.4097, 0.8294, 0.8833], ["B", 0.8922, 0.3641, 0.7296], ["O", 0.1744, 0.5683, 0.8941], ["B", 0.2404, 0.665, 0.4843], ["O", 0.1087, 0.615, 0.8303], ["B", 0.92, 0.7486, 0.6228], ["O", 0.2049, 0.7348, 0.7595], ["Zn", 0.5557, 0.5956, 0.9272], ["B", 0.7555, 0.0909, 0.8598], ["O", 0.3325, 0.6508, 0.6234], ["B", 0.3207, 0.9056, 0.8956], ["O", 0.493, 0.1991, 0.9588], ["O", 0.5345, 0.3262, 0.4887], ["O", 0.8761, 0.3832, 0.4132], ["O", 0.3002, 0.0223, 0.605], ["O", 0.9496, 0.155, 0.5872], ["B", 0.405, 0.9738, 0.6234], ["B", 0.3745, 0.5268, 0.523], ["B", 0.5884, 0.7863, 0.5544], ["B", 0.2548, 0.5805, 0.9244], ["O", 0.2282, 0.9256, 0.7936], ["O", 0.0131, 0.3038, 0.8942], ["B", 0.6023, 0.457, 0.7179], ["O", 0.8256, 0.3308, 0.5872], ["B", 0.0562, 0.5814, 0.6136], ["O", 0.8887, 0.3859, 0.9881], ["O", 0.1795, 0.3496, 0.6876], ["B", 0.7012, 0.1242, 0.7279], ["O", 0.8042, 0.8735, 0.4317], ["Zn", 0.4598, 0.1715, 0.6697], ["O", 0.8979, 0.4882, 0.7223], ["B", 0.2012, 0.6182, 0.8573], ["O", 0.267, 0.7026, 0.4465], ["B", 0.0242, 0.066, 0.6026], ["O", 0.0041, 0.6691, 0.7394], ["B", 0.3107, 0.0264, 0.8021], ["O", 0.7963, 0.4622, 0.7973], ["Zn", 0.8511, 0.8761, 0.7373], ["B", 0.6228, 0.9249, 0.5265], ["O", 0.1508, 0.1476, 0.4156], ["O", 0.0535, 0.2271, 0.9586], ["O", 0.6282, 0.3141, 0.6386], ["O", 0.3822, 0.8678, 0.9884], ["B", 0.5264, 0.5702, 0.5811], ["O", 0.1852, 0.978, 0.9644], ["O", 0.3293, 0.6393, 0.5118], ["O", 0.2203, 0.5362, 0.9606], ["O", 0.7556, 0.1964, 0.4434], ["O", 0.6686, 0.2895, 0.8049], ["O", 0.6734, 0.6629, 0.4355], ["O", 0.1071, 0.4741, 0.7398], ["B", 0.0833, 0.9632, 0.7878], ["B", 0.0395, 0.6516, 0.4621], ["O", 0.5238, 0.8986, 0.5518], ["B", 0.2908, 0.1399, 0.9018], ["Zn", 0.9726, 0.1097, 0.7175], ["O", 0.6431, 0.0259, 0.5052], ["O", 0.1805, 0.2758, 0.7548], ["B", 0.976, 0.0832, 0.841], ["O", 0.5032, 0.5276, 0.4397], ["B", 0.4667, 0.2656, 0.9249], ["O", 0.6866, 0.8129, 0.5283], ["O", 0.9899, 0.2892, 0.7188], ["O", 0.8782, 0.0709, 0.8667], ["O", 0.0923, 0.0732, 0.7625], ["O", 0.0448, 0.4089, 0.8335], ["O", 0.3111, 0.6683, 0.8486], ["O", 0.9659, 0.7492, 0.4519], ["B", 0.7121, 0.1373, 0.93], ["O", 0.7261, 0.0487, 0.9576], ["O", 0.5472, 0.362, 0.9161], ["Zn", 0.4964, 0.113, 0.4877], ["O", 0.0694, 0.7891, 0.9562], ["O", 0.6963, 0.4747, 0.9506], ["O", 0.3777, 0.3793, 0.9898], ["O", 0.9004, 0.8653, 0.6347], ["O", 0.9732, 0.9317, 0.6984], ["B", 0.9278, 0.8641, 0.4439], ["O", 0.5425, 0.0419, 0.4356], ["O", 0.7819, 0.5233, 0.5581], ["O", 0.8085, 0.1898, 0.6405], ["O", 0.0225, 0.6841, 0.6348], ["B", 0.0783, 0.2306, 0.9191], ["O", 0.7536, 0.7591, 0.7609], ["O", 0.4297, 0.0007, 0.8078], ["O", 0.5635, 0.6876, 0.5754], ["O", 0.5742, 0.704, 0.9692], ["O", 0.381, 0.8768, 0.4116], ["B", 0.6618, 0.7677, 0.7861], ["O", 0.8365, 0.6959, 0.5974], ["B", 0.967, 0.9419, 0.6592], ["O", 0.7049, 0.3415, 0.5295], ["O", 0.2643, 0.1397, 0.8007], ["O", 0.3577, 0.2071, 0.4942], ["B", 0.1515, 0.8755, 0.9423], ["O", 0.159, 0.5176, 0.6209], ["O", 0.1671, 0.1539, 0.9039], ["B", 0.4064, 0.3191, 0.4961], ["B", 0.2801, 0.8141, 0.7774], ["B", 0.4803, 0.8926, 0.794], ["B", 0.663, 0.1682, 0.7961], ["Zn", 0.7174, 0.0319, 0.4521], ["B", 0.637, 0.3909, 0.4998], ["B", 0.7963, 0.519, 0.8322], ["O", 0.6943, 0.5356, 0.8563], ["B", 0.6088, 0.6192, 0.8437], ["O", 0.3395, 0.4599, 0.6546], ["O", 0.3657, 0.2442, 0.9033], ["B", 0.7213, 0.3743, 0.778], ["O", 0.2169, 0.8212, 0.5962], ["O", 0.9967, 0.9685, 0.4434], ["O", 0.8764, 0.8867, 0.9877], ["O", 0.5966, 0.4857, 0.6815], ["O", 0.6812, 0.1112, 0.892], ["O", 0.3499, 0.3504, 0.4136], ["B", 0.7744, 0.3976, 0.5578], ["O", 0.5702, 0.5077, 0.6129], ["O", 0.7078, 0.0848, 0.8229], ["O", 0.6751, 0.4977, 0.4812], ["O", 0.4538, 0.5103, 0.5542], ["O", 0.4031, 0.8051, 0.7773], ["B", 0.1206, 0.3491, 0.725], ["O", 0.5226, 0.6444, 0.8727], ["O", 0.0273, 0.8599, 0.7691], ["O", 0.3453, 0.0298, 0.8953], ["O", 0.657, 0.1806, 0.6922], ["B", 0.3183, 0.7728, 0.6158], ["B", 0.0235, 0.3044, 0.8534], ["B", 0.0076, 0.5433, 0.7334], ["O", 0.0357, 0.5478, 0.4399], ["O", 0.4931, 0.0448, 0.6381], ["B", 0.2069, 0.9474, 0.5933], ["O", 0.1003, 0.0, 0.5789], ["O", 0.7297, 0.2602, 0.9405], ["O", 0.6224, 0.1314, 0.7592], ["B", 0.7018, 0.2272, 0.6576], ["O", 0.2078, 0.8559, 0.9072], ["O", 0.6136, 0.4423, 0.7543], ["O", 0.7924, 0.3125, 0.7468]]}, "structure_after_r2scan": {"lattice_angstrom": [[10.88, 0.0, 0.0], [0.0, 10.88, 0.0], [0.0, 0.0, 33.873]], "sites_fractional": [["Si", 0.0502, 0.0396, 0.4022], ["Si", 0.2466, 0.2498, 0.3939], ["Si", 0.9709, 0.4846, 0.4], ["Si", 0.2844, 0.7655, 0.4019], ["Si", 0.4762, 0.9817, 0.3971], ["Si", 0.7823, 0.263, 0.4041], ["Si", 0.4543, 0.4536, 0.4003], ["Si", 0.7371, 0.7543, 0.4035], ["Si", 0.1162, 0.3811, 0.3601], ["Si", 0.3735, 0.1229, 0.3574], ["Si", 0.1343, 0.8757, 0.3644], ["Si", 0.3726, 0.6147, 0.3612], ["Si", 0.6233, 0.3635, 0.3658], ["Si", 0.8882, 0.1267, 0.3627], ["Si", 0.62, 0.8731, 0.36], ["Si", 0.8685, 0.6331, 0.3627], ["Si", 0.0002, 0.2506, 0.3198], ["Si", 0.2483, 0.9963, 0.3197], ["Si", 0.0017, 0.7536, 0.323], ["Si", 0.2453, 0.5003, 0.3201], ["Si", 0.5035, 0.2495, 0.3208], ["Si", 0.7544, 0.0009, 0.3227], ["Si", 0.4979, 0.7437, 0.3208], ["Si", 0.7433, 0.4989, 0.3234], ["Si", 0.125, 0.125, 0.281], ["Si", 0.375, 0.375, 0.281], ["Si", 0.125, 0.625, 0.281], ["Si", 0.375, 0.875, 0.281], ["Si", 0.625, 0.125, 0.281], ["Si", 0.875, 0.375, 0.281], ["Si", 0.625, 0.625, 0.281], ["Si", 0.875, 0.875, 0.281], ["Si", 0.0, 0.0, 0.2409], ["Si", 0.25, 0.25, 0.2409], ["Si", 0.0, 0.5, 0.2409], ["Si", 0.25, 0.75, 0.2409], ["Si", 0.5, 0.0, 0.2409], ["Si", 0.75, 0.25, 0.2409], ["Si", 0.5, 0.5, 0.2409], ["Si", 0.75, 0.75, 0.2409], ["Si", 0.125, 0.375, 0.2007], ["Si", 0.375, 0.125, 0.2007], ["Si", 0.125, 0.875, 0.2007], ["Si", 0.375, 0.625, 0.2007], ["Si", 0.625, 0.375, 0.2007], ["Si", 0.875, 0.125, 0.2007], ["Si", 0.625, 0.875, 0.2007], ["Si", 0.875, 0.625, 0.2007], ["Si", 0.0, 0.25, 0.1606], ["Si", 0.25, 0.0, 0.1606], ["Si", 0.0, 0.75, 0.1606], ["Si", 0.25, 0.5, 0.1606], ["Si", 0.5, 0.25, 0.1606], ["Si", 0.75, 0.0, 0.1606], ["Si", 0.5, 0.75, 0.1606], ["Si", 0.75, 0.5, 0.1606], ["Si", 0.125, 0.125, 0.1204], ["Si", 0.375, 0.375, 0.1204], ["Si", 0.125, 0.625, 0.1204], ["Si", 0.375, 0.875, 0.1204], ["Si", 0.625, 0.125, 0.1204], ["Si", 0.875, 0.375, 0.1204], ["Si", 0.625, 0.625, 0.1204], ["Si", 0.875, 0.875, 0.1204], ["Si", 0.0005, 0.0039, 0.0808], ["Si", 0.2462, 0.2502, 0.0805], ["Si", 0.9966, 0.5064, 0.0779], ["Si", 0.2524, 0.7434, 0.0821], ["Si", 0.4999, 0.0032, 0.0806], ["Si", 0.7517, 0.2473, 0.0797], ["Si", 0.5044, 0.4974, 0.0799], ["Si", 0.7516, 0.7499, 0.0782], ["Si", 0.1283, 0.3813, 0.04], ["Si", 0.3654, 0.1196, 0.0404], ["Si", 0.1266, 0.8703, 0.0452], ["Si", 0.3823, 0.6277, 0.0414], ["Si", 0.6263, 0.3681, 0.0383], ["Si", 0.8828, 0.1314, 0.0382], ["Si", 0.6294, 0.8853, 0.0406], ["Si", 0.8746, 0.6307, 0.0323], ["Si", 0.9902, 0.2783, 0.9991], ["Si", 0.2724, 0.9582, 0.0037], ["Si", 0.9888, 0.7915, 0.9984], ["Si", 0.2764, 0.4862, 0.0023], ["Si", 0.4669, 0.2646, 0.0027], ["Si", 0.7737, 0.9891, 0.0001], ["Si", 0.4943, 0.7691, 0.0032], ["Si", 0.77, 0.4697, 0.9965], ["B", 0.3178, 0.3961, 0.6919], ["B", 0.0694, 0.7649, 0.7507], ["B", 0.1487, 0.1873, 0.7778], ["B", 0.2499, 0.5702, 0.6488], ["B", 0.6609, 0.3571, 0.9354], ["O", 0.3703, 0.8466, 0.6514], ["O", 0.4344, 0.347, 0.7043], ["O", 0.0007, 0.204, 0.8318], ["O", 0.9208, 0.6095, 0.8165], ["B", 0.5944, 0.4198, 0.6397], ["O", 0.9703, 0.5373, 0.6007], ["O", 0.5841, 0.9121, 0.7709], ["O", 0.037, 0.0561, 0.641], ["B", 0.6164, 0.5629, 0.4519], ["B", 0.4037, 0.6928, 0.8778], ["O", 0.3731, 0.6318, 0.9175], ["O", 0.3402, 0.4269, 0.5021], ["O", 0.8081, 0.0843, 0.741], ["B", 0.0139, 0.5354, 0.8277], ["B", 0.8702, 0.2347, 0.6041], ["O", 0.5913, 0.7504, 0.815], ["O", 0.1151, 0.6512, 0.4937], ["B", 0.8738, 0.5949, 0.5822], ["O", 0.0022, 0.9902, 0.8195], ["O", 0.406, 0.8249, 0.8806], ["B", 0.8915, 0.3843, 0.7174], ["O", 0.1835, 0.5561, 0.893], ["B", 0.235, 0.6653, 0.4827], ["O", 0.1306, 0.5809, 0.8263], ["B", 0.9189, 0.7786, 0.6171], ["O", 0.1906, 0.7433, 0.759], ["Zn", 0.5604, 0.5983, 0.9284], ["B", 0.7217, 0.1072, 0.8581], ["O", 0.2921, 0.662, 0.6251], ["B", 0.3158, 0.8998, 0.8929], ["O", 0.4868, 0.1972, 0.9591], ["O", 0.5361, 0.3276, 0.4908], ["O", 0.8724, 0.3811, 0.4144], ["O", 0.3096, 0.0397, 0.6244], ["O", 0.9674, 0.1767, 0.5869], ["B", 0.3806, 0.9741, 0.6513], ["B", 0.3777, 0.5328, 0.5197], ["B", 0.5799, 0.7851, 0.5607], ["B", 0.2612, 0.5764, 0.9238], ["O", 0.2125, 0.937, 0.7926], ["O", 0.003, 0.2984, 0.8959], ["B", 0.5462, 0.4227, 0.7102], ["O", 0.8261, 0.3381, 0.5881], ["B", 0.0376, 0.5985, 0.6284], ["O", 0.8891, 0.3835, 0.9872], ["O", 0.2169, 0.3318, 0.7002], ["B", 0.7064, 0.1437, 0.7299], ["O", 0.8033, 0.871, 0.4318], ["Zn", 0.4793, 0.1755, 0.6995], ["O", 0.9056, 0.5058, 0.7074], ["B", 0.2149, 0.5955, 0.8553], ["O", 0.2549, 0.7047, 0.4448], ["B", 0.0483, 0.0932, 0.6021], ["O", 0.0002, 0.6859, 0.7297], ["B", 0.2924, 0.0409, 0.7991], ["O", 0.7712, 0.5133, 0.7771], ["Zn", 0.8394, 0.8989, 0.7375], ["B", 0.6123, 0.9168, 0.5293], ["O", 0.1508, 0.147, 0.4159], ["O", 0.0553, 0.2237, 0.9594], ["O", 0.626, 0.2968, 0.6354], ["O", 0.3835, 0.8655, 0.9892], ["B", 0.5278, 0.5685, 0.58], ["O", 0.1899, 0.9747, 0.9633], ["O", 0.3287, 0.6432, 0.5088], ["O", 0.2244, 0.538, 0.9605], ["O", 0.7537, 0.1917, 0.4443], ["O", 0.6949, 0.3202, 0.7974], ["O", 0.6725, 0.6624, 0.435], ["O", 0.1052, 0.4913, 0.7343], ["B", 0.0664, 0.9753, 0.7843], ["B", 0.0365, 0.6485, 0.4618], ["O", 0.5507, 0.9095, 0.566], ["B", 0.2888, 0.137, 0.8992], ["Zn", 0.9632, 0.1298, 0.7162], ["O", 0.6325, 0.0129, 0.5059], ["O", 0.1421, 0.3017, 0.7653], ["B", 0.9484, 0.0903, 0.8362], ["O", 0.5021, 0.5265, 0.4399], ["B", 0.4668, 0.2603, 0.9242], ["O", 0.641, 0.791, 0.5242], ["O", 0.994, 0.3061, 0.7117], ["O", 0.8439, 0.0778, 0.8582], ["O", 0.0814, 0.0889, 0.761], ["O", 0.9887, 0.4165, 0.8376], ["O", 0.3237, 0.6505, 0.8474], ["O", 0.9666, 0.7488, 0.4525], ["B", 0.7048, 0.133, 0.9315], ["O", 0.7214, 0.0418, 0.958], ["O", 0.5488, 0.3563, 0.9161], ["Zn", 0.4937, 0.1109, 0.4863], ["O", 0.0687, 0.7877, 0.9568], ["O", 0.6961, 0.4713, 0.951], ["O", 0.3772, 0.3798, 0.99], ["O", 0.8955, 0.8975, 0.6253], ["O", 0.934, 0.9629, 0.6923], ["B", 0.9283, 0.8624, 0.4432], ["O", 0.5397, 0.0424, 0.4354], ["O", 0.7991, 0.5311, 0.5574], ["O", 0.8184, 0.1913, 0.6394], ["O", 0.0123, 0.7189, 0.637], ["B", 0.076, 0.2287, 0.9196], ["O", 0.7626, 0.7884, 0.7705], ["O", 0.414, 0.0257, 0.7947], ["O", 0.5542, 0.6905, 0.5845], ["O", 0.5772, 0.7043, 0.9705], ["O", 0.3807, 0.8756, 0.4127], ["B", 0.652, 0.8121, 0.7847], ["O", 0.8507, 0.7171, 0.5892], ["B", 0.9542, 0.9689, 0.6535], ["O", 0.7074, 0.3506, 0.531], ["O", 0.2406, 0.1516, 0.8042], ["O", 0.3589, 0.2083, 0.4958], ["B", 0.1525, 0.8715, 0.9422], ["O", 0.1291, 0.5377, 0.6477], ["O", 0.1669, 0.1583, 0.9032], ["B", 0.4076, 0.3207, 0.4969], ["B", 0.2648, 0.8277, 0.7749], ["B", 0.4644, 0.919, 0.7797], ["B", 0.6534, 0.2055, 0.7938], ["Zn", 0.713, 0.0269, 0.4523], ["B", 0.6376, 0.3953, 0.5006], ["B", 0.8006, 0.5714, 0.8104], ["O", 0.7191, 0.592, 0.8413], ["B", 0.6166, 0.6621, 0.8419], ["O", 0.3305, 0.5036, 0.6713], ["O", 0.3696, 0.2362, 0.9011], ["B", 0.7087, 0.4065, 0.7644], ["O", 0.2354, 0.8532, 0.5962], ["O", 0.9972, 0.9667, 0.4423], ["O", 0.8773, 0.8869, 0.9879], ["O", 0.5958, 0.4703, 0.6766], ["O", 0.6637, 0.1112, 0.894], ["O", 0.3489, 0.3497, 0.414], ["B", 0.7808, 0.406, 0.5579], ["O", 0.5662, 0.4855, 0.6074], ["O", 0.6561, 0.1238, 0.8243], ["O", 0.6757, 0.4992, 0.481], ["O", 0.4658, 0.5227, 0.5485], ["O", 0.3869, 0.8227, 0.7709], ["B", 0.1178, 0.3611, 0.728], ["O", 0.5352, 0.6459, 0.8733], ["O", 0.019, 0.8765, 0.761], ["O", 0.3356, 0.0249, 0.8897], ["O", 0.6678, 0.1692, 0.69], ["B", 0.3004, 0.7872, 0.6242], ["B", 0.9993, 0.3077, 0.8553], ["B", 0.008, 0.5604, 0.7236], ["O", 0.0307, 0.5438, 0.4403], ["O", 0.4546, 0.0276, 0.6772], ["B", 0.2306, 0.9793, 0.5998], ["O", 0.1412, 0.0458, 0.5803], ["O", 0.728, 0.2547, 0.9423], ["O", 0.6107, 0.1668, 0.7556], ["B", 0.7062, 0.2212, 0.6549], ["O", 0.2063, 0.8492, 0.9068], ["O", 0.5878, 0.4304, 0.7464], ["O", 0.7872, 0.3399, 0.7331]]}, "definitions": "The barrier for holes is the channel's valence edge less the insulator's, and that for electrons is the insulator's conduction edge less the channel's. By our own rule, the glass's valence edge passes over one filled level for every 20 anions, which in oxides usually puts it 0.2 to 0.7 eV under the highest, and with nitrogen can put it further. Its conduction edge passes over up to as many empty levels that are spread over fewer than ten atoms.", "run_times": ["r²SCAN and HSE06 on the channel's crystal in our DFT code (8 atoms): 26 s on 16 vCPUs (Intel Xeon).", "melt, quench and vibrations of the glass with PET-MAD, 6 runs (130 atoms): 3,396 to 3,554 s each on 4 vCPUs (AMD EPYC).", "r²SCAN relaxation of the glass in our DFT code, 6 runs (130 atoms): 286 to 789 s each on 16 vCPUs (AMD EPYC).", "levels of the glass in our DFT code, once with HSE06 and twice with dielectric-dependent PBE0, 6 runs (130 atoms): 367 to 779 s each on 16 vCPUs (AMD EPYC, Intel Xeon).", "melt and quench of the insulator on the channel with PET-MAD, 10 runs (251 atoms): 706 to 3,174 s each on 16 vCPUs (AMD EPYC, Intel Xeon).", "r²SCAN relaxation of the stack in our DFT code, 10 runs (251 atoms): 131 to 275 s each on 16 vCPUs (AMD EPYC, Intel Xeon)."]}